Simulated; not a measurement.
{"film": "amorphous In–Ga–Zn oxide (In:Ga:Zn = 3:1:1)", "defect": "one added H", "method": "Plane-wave PAW DFT in VASP 6.6.1, with the potentials In_d, Ga_d_GW, Zn, O and H, at 450 eV, in a periodic amorphous cell of about 72 metal atoms, made self-consistent at the one k-point (¼, ¼, ¼). Each run begins with a rough one in PBEsol, which in a charged cell gives a BRMIX warning, as it starts from neutral atoms. Every run is a single point at a structure that r²SCAN relaxed in our DFT code, in a cell that a learned potential had quenched. A defect's structure is a minimum from a search about one site. It needn't be the lowest there, nor its charge the stable one. The cell has one defect for about 100 O, and a uniform background cancels any charge. Its O are matched to the perfect film's by the least movement, which also names any vacant site, and a distance from the defect is from the nearest of that site and its H. r²SCAN and LAK are meta-GGAs, and HSE06 is a screened hybrid. A quadrupole coupling, as NMR sees it, is C_Q = eQV_zz/h, where V_zz is the largest principal value in size of the electric field gradient at the nucleus, with the atoms at rest and no spin. η is that tensor's asymmetry, from 0 to 1, and near 1 the sign of C_Q means little. Q is 2.85783 for ²H, −25.58 for ¹⁷O, 772 for ¹¹⁵In, 107 for ⁷¹Ga and 122 for ⁶⁷Zn, in mb (Pyykkö, Mol. Phys. 116, 1328, 2018), the last good to 8%. The cores are frozen, so their polarisation is left out. The atoms described are any H, any hydroxyl's O, the nearest metal to any H on metal and, where electrons are trapped, the nearby metal or pair of metals whose spheres gain most s electrons in r²SCAN. Beside an H, those must also match the metals that hold the electrons in our DFT code. If that leaves no O or no metal, the most changed one is added, which is that within 4 Å whose 1s level the defect moves most, up or down. In, Ga and Zn count as bonded to O within 2.65, 2.35 and 2.5 Å, and to H within 2.45, 2.2 and 2.25, and H to O within 1.3.", "film's_making": "The film is modelled by 8 cubic, periodic and stoichiometric cells of 168 atoms, with no surface and no hydrogen of their own. A learned potential cooled each from a melt, at 10 K/ps from 1,900 to 700 K, at no pressure. r²SCAN relaxed the cells to zero pressure, though a cube keeps a shear stress of about 1 GPa, and aged them: it put a vacancy (neutral, and +2) or a proton at each O, or a hydride beside each metal atom, relaxed, undid that and relaxed again, and kept any form that was over 0.04 eV lower with no O–O or metal–metal bond. A wider search can still find lower ones. A sputtered or ALD film isn't made so, and its structure may differ.", "known_errors": "Against PySCF's r²SCAN with all electrons in 11 small molecules, the gradients at In, Ga and Zn were on average 10 to 12% too small with the usual potentials, and 2 to 4% with semicore ones, which free the next s and p shells. With either they were about 4% too small at O, and 3% too large at H. In four cells of amorphous InGaZnO₄, semicore potentials raised In's by 10%, Ga's by 9% and Zn's by 4%. No value here is corrected for that. In five defects' cells with the usual potentials, a cutoff of 600 eV or four k-points moved an element's in r²SCAN by under 1% on average. No larger cell was tried, and no second code has repeated a film.", "lab_check": "Against seven measured couplings of Zn, Ga and O in crystalline oxides and hydroxides, r²SCAN's median miss was 20%, which misses our bar of 15%, LAK's 20% and HSE06's 18%. r²SCAN's were 20 to 26% too small at three Ga, 43% at the one Zn, and up to 17% too large at three O. With semicore potentials, which we tried afterwards, its median miss was 18%. We found none at In or H, or in a film.", "series": "Quadrupole couplings: added H atoms in amorphous In–Ga–Zn oxide (In:Ga:Zn = 3:1:1)", "cell": {"name": "cell 7, site 151", "atoms_with_no_defect": "In42 Ga14 Zn14 O98", "side_Å": 12.91, "film's_density_g/cm³": 6.27}, "charge": "−1", "hydrogen_is": "a hydroxyl", "atoms_within_4_Å_of_the_defect_or_described_below,_by_their_numbers_in_this_cell,_xyz_in_Å": "H 168: 0.00 0.00 0.00; O 97: -0.82 0.05 0.53; O 157: 1.58 -0.68 -1.14; O 127: -0.28 -2.44 -0.74; In 25: 0.07 -0.33 2.61; O 78: 1.79 -0.99 1.68; Zn 60: -1.87 1.82 0.95; In 11: 0.20 -1.31 -2.52; In 21: -2.06 -1.95 0.30; In 27: 1.82 -2.44 0.01; O 106: 1.44 2.40 -1.42; O 77: -0.98 -2.18 2.23; O 88: 1.50 2.42 1.65; In 26: -0.57 2.60 -2.09; O 151: 0.14 0.75 -3.35; In 20: 2.89 0.75 -1.71; O 138: -1.06 3.28 -0.05; O 86: -0.82 1.52 3.10; In 16: 2.88 0.81 1.97; O 150: -1.68 -1.19 -3.29; O 81: 3.80 1.02 0.16; Ga 45: -3.94 0.57 0.99", "about_this_form": ["In r²SCAN this form's highest filled level lies over the conduction edge or within 0.3 eV of it, so in a larger cell the band may take its electrons.", "Its H is bonded as at charge +1, and metals nearby trap the two further electrons. Except in Ga-rich films with no In, such forms nearly always lie over their site's form at +1 in HSE06, even with the Fermi level at the conduction edge.", "The film doesn't go back once this defect is undone, so its changes include a lasting rearrangement."], "nuclei": [{"nucleus": "²H of atom 168", "is": "a hydroxyl's H", "neighbours_(and_how_many_O_each_metal_has)": "nearest O at 0.981 and 2.07 Å; its O has Zn at 2.10 Å (3 O), In at 2.30 Å (6 O), In at 2.36 Å (6 O)", "C_Q_MHz": {"r²SCAN": 0.252, "LAK": 0.251, "HSE06": 0.253}, "η": {"r²SCAN": 0.02, "LAK": 0.02, "HSE06": 0.02}}, {"nucleus": "¹⁷O of atom 97", "is": "a hydroxyl's O", "neighbours_(and_how_many_O_each_metal_has)": "Zn at 2.10 Å (3 O), In at 2.30 Å (6 O), In at 2.36 Å (6 O); H at 0.981 Å", "from_the_defect_Å": 0.98, "in_the_perfect_film": "Ga at 1.85 Å (4 O), Zn at 1.93 Å (4 O), In at 2.21 Å (5 O)", "moved_from_there_Å": 1.5, "in_the_perfect_film_in_r²SCAN": {"C_Q_MHz": 5.61, "η": 0.36}, "C_Q_MHz": {"r²SCAN": -5.69, "LAK": -5.93, "HSE06": -5.7}, "η": {"r²SCAN": 0.29, "LAK": 0.28, "HSE06": 0.3}}, {"nucleus": "⁷¹Ga of atom 45", "is": "a metal with a share of the trapped electrons", "neighbours": "O at 1.89, 1.91 and 1.93 Å; nearest metal Zn at 2.43 Å", "from_the_defect_Å": 4.11, "in_the_perfect_film": "O at 1.85, 1.85, 1.85 and 1.86 Å; nearest metal In at 2.90 Å", "moved_from_there_Å": 0.41, "s_electrons_gained_in_r²SCAN": 0.12, "in_the_perfect_film_in_r²SCAN": {"C_Q_MHz": -13.7, "η": 0.77}, "C_Q_MHz": {"r²SCAN": -21.0, "LAK": -22.6, "HSE06": -22.4}, "η": {"r²SCAN": 0.44, "LAK": 0.4, "HSE06": 0.42}}, {"nucleus": "⁶⁷Zn of atom 60", "is": "a metal with a share of the trapped electrons", "neighbours": "O at 1.94, 2.10 and 2.41 Å; nearest metal Ga at 2.43 Å", "from_the_defect_Å": 2.78, "in_the_perfect_film": "O at 1.93, 2.00, 2.07 and 2.08 Å; nearest metal Ga at 3.06 Å", "moved_from_there_Å": 0.53, "s_electrons_gained_in_r²SCAN": 0.11, "in_the_perfect_film_in_r²SCAN": {"C_Q_MHz": 13.4, "η": 1.0}, "C_Q_MHz": {"r²SCAN": -29.7, "LAK": -31.0, "HSE06": -31.7}, "η": {"r²SCAN": 0.76, "LAK": 0.74, "HSE06": 0.72}}], "other_atoms_within_4_Å": {"columns": "the atom (and its neighbours), its distance from the defect in Å, C_Q in MHz in the perfect film in r²SCAN, the same here in r²SCAN, LAK and HSE06, and η here in r²SCAN", "rows": ["O 157 (In3) 2.07 5.25 3.43 3.06 3.72 0.31", "O 127 (In3Ga) 2.56 -1.99 -1.43 -1.37 -1.50 0.90", "In 25 (6 O, was 5 O) 2.63 281 -247 -247 -261 0.65", "O 78 (In3) 2.64 6.08 5.76 5.42 6.01 0.49", "In 11 (5 O) 2.85 -344 -303 -300 -319 0.32", "In 21 (6 O, was 5 O) 2.85 275 -227 -227 -242 0.76", "In 27 (6 O) 3.04 203 -130 -129 -136 0.92", "O 106 (In4) 3.14 2.80 2.32 2.13 2.44 0.37", "O 77 (In3Zn) 3.27 -1.93 -2.11 -2.10 -2.11 0.38", "O 88 (In2Ga) 3.29 5.47 5.28 4.85 5.57 0.10", "In 26 (6 O) 3.38 -297 -206 -205 -216 0.87", "O 151 (In4) 3.43 -2.14 1.97 1.90 2.04 0.94", "In 20 (6 O, was 5 O) 3.44 -236 -191 -191 -199 0.74", "O 138 (In2Zn, was In3Zn) 3.45 1.15 2.08 1.96 2.17 0.18", "O 86 (In2GaZn) 3.55 2.24 -2.26 -2.18 -2.33 0.45", "In 16 (5 O) 3.58 218 226 225 239 0.48", "O 150 (In2Ga) 3.88 5.36 5.13 4.65 5.42 0.15", "O 81 (In3) 3.93 5.63 5.17 4.71 5.48 0.46"]}, "run_times": ["r²SCAN ground state, with core levels and field gradients, in VASP, 2 runs (168 to 169 atoms): 625 to 687 s each on 16 vCPUs (AMD EPYC, Intel Xeon).", "LAK ground state, with core levels and field gradients, in VASP (169 atoms): 697 s on 16 vCPUs (Intel Xeon).", "HSE06 ground state, with core levels and field gradients, in VASP (169 atoms): 2,762 s on 16 vCPUs (Intel Xeon)."]}